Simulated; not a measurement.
{"step": "Mo(N(CH3)2)4* + H* → Mo(N(CH3)2)3* + HN(CH3)2*", "face": "tetragonal MoSi₂(110)", "about": "Part of a network of reactions for the thermal atomic layer deposition of MoSi2 on itself. The slab was cut from the crystal at rev-vdW-DF2's lattice (a = 3.215, c = 7.867 Å), and is 6.8 Å thick, with its lowest 50% of atoms held and Mo and Si outermost. In rev-vdW-DF2 its surface energy is 8% above that of the lowest face that was tried, (112), at chemical potentials midway between those of the film's equilibria with its two neighbouring solids. In rev-vdW-DF2's tests of this slab with Cl, CO and an adatom, a finer k-mesh than the energies' moved an energy of adsorption by up to 0.005 eV (0.2%), a wider cell (where the site was the same) by 0.007 eV (0.3%), and more held layers by 0.04 eV (2.1%), where the percentages are of those energies' mean size. The film is taken to be this form of the crystal, though it may grow in another, or be amorphous.", "method": "Plane-wave PAW DFT in our DFT code. rev-vdW-DF2 made the structures and vibrations, from starts that learned potentials proposed, and r²SCAN+rVV10, optB88-vdW and RPBE are single points on those structures. optB88-vdW is close kin to rev-vdW-DF2, so their agreement shows little, and RPBE has no dispersion, so it binds large fragments too weakly. A star marks what is adsorbed. Each fragment is alone in its cell on a clean face, where a film that grows is crowded and rough. Energies are electronic, with no zero-point energy unless they say so. The slab is Mo36Si72, with its lowest 54 atoms held, in a cell of 1.61 nm² by 25 Å, with a dipole correction. Its k-mesh is 2×2 shifted for structures and 3×3 shifted for energies, which are extrapolated from a Gaussian smearing of 0.2 eV. Each energy had a search for lower electronic states. rev-vdW-DF2's also tested for a magnet, and the other methods have spin only where it found one. Wavenumbers are with the slab held still, so by the reduced mass the stretch of a bond to one of its atoms is too low, by up to about half where that atom is much the lighter. Reactants and products are each at their lowest found, and apart, from runs that aren't among those timed here. For a metal complex that any cycle doses, a whole silane, H2, O2, O3 and N2O, that is only among the forms in which it lands from the gas. Atoms count as bonded within 1.22 times the sum of their covalent radii plus 0.1 Å, and hollows of different stacking aren't told apart.", "search": "The learned potential PET-MAD began 18 scans and 40 guesses with the bonds half made, and refined the lowest. Another learned potential climbed from 32 copies of the lowest tops. DFT tried 1 of the lowest paths, and a lower one may exist. Moves between sites and conformers are taken to be faster than the step. One calculator jumped between all these structures, which is the likely cause of any warning on its trajectory's energy.", "known_errors": ["Against 15 barriers of small molecules on Ru, Rh, Ir and NiAl, derived from measurements (three are those of functionals that match molecular beams, one of them RPBE), the mean absolute error was 0.41 eV (46% of the mean size) in rev-vdW-DF2, 0.50 (55%) in r²SCAN+rVV10, 0.35 (39%) in optB88-vdW and 0.16 (18%) in RPBE. On average rev-vdW-DF2 put the 7 from the gas 0.56 eV (77%) too low, the 5 splittings on the surface 0.29 eV (31%) too low and the 3 recombinations 0.28 eV (22%) too high. In rev-vdW-DF2, 29 differences between them of over 0.2 eV (0.87 on average) were 58% off, and 86% had the right sign. So rev-vdW-DF2 missed our pass mark (0.2 eV and 25%, with differences under 50% off and 85% right in sign). RPBE met it. Trends between faces are barely tested. No measured case had a halogen, a precursor or a large ligand, or was on Mo or a silicide.", "In all 26 whole reactions that were checked against tabulated enthalpies (of metal halides, carbonyls and RuO₄), all four methods put the way from the gaseous precursor to the film too far uphill, by a mean 1.6 to 1.9 eV a molecule (47% to 57% of the mean size). Their spread doesn't show this error, and how it's shared among the steps is unknown.", "A random 162 steps were searched again on PET-MAD alone, about three times as hard and from another seed. In rev-vdW-DF2 its top was over 0.1 eV lower (about 14% of a typical barrier) in 24, and that much higher in 11. Only 10 of the lower ones were converged saddles that lead to the products, and those were at most 0.5 eV lower.", "As a test of the program alone, VASP made r²SCAN+rVV10 single points on the same structures for 1099 steps of smaller fragments without spin. Its barriers differed from our DFT code's by a mean 0.004 eV (0.6% of their mean size), and by at most 0.03."], "outcome": "The top is a saddle that was converged on DFT's forces, with a negative curvature along its mode. DFT relaxations from its two sides gave the structures before and after it. Those could stop at 0.05 eV/Å, so either may be a shelf and no true minimum. It's the highest point of a path of several stages, not all of which DFT followed.", "top_above_the_reactants_eV": {"rev-vdW-DF2": 1.29, "r²SCAN+rVV10": 1.28, "optB88-vdW": 1.36, "RPBE": 1.21, "range": "0.15 eV, 12% of their mean size (0.08 eV without RPBE)"}, "reaction_energy_eV": {"rev-vdW-DF2": -0.89, "r²SCAN+rVV10": -0.86, "optB88-vdW": -0.92, "RPBE": -1.6, "range": "0.74 eV, 69% of their mean size (0.06 eV without RPBE)", "signs": "agree"}, "rates": {"about": "By transition-state theory, at kT/h over the highest in free energy of the top and the two sides, with no tunnelling, diffusion or count of equivalent paths. Where two fragments meet, a constant is per site, and is to be multiplied by both coverages. The adsorbate's atoms vibrate harmonically on a rigid slab, with imaginary modes and those under 50 cm⁻¹ raised to that, which understates the entropy of what is loosely bound.", "°C": [200, 300, 400], "forward": {"rev-vdW-DF2_zero_point_change_to_the_top_eV": 0.01, "rev-vdW-DF2_prefactor_over_the_top_at_300_°C_per_s": "9.6e+12", "log10_rate_constant_per_s": {"rev-vdW-DF2": [-0.9, 1.5, 3.3], "r²SCAN+rVV10": [-0.8, 1.6, 3.3], "optB88-vdW": [-1.6, 1.0, 2.8], "RPBE": [0.0, 2.2, 3.9], "range": [1.6, 1.2, 1.1], "range_without_RPBE": [0.8, 0.6, 0.5]}}, "backward": {"rev-vdW-DF2_zero_point_change_to_the_top_eV": -0.2, "rev-vdW-DF2_prefactor_over_the_top_at_300_°C_per_s": "9.0e+10", "log10_rate_constant_per_s": {"rev-vdW-DF2": [-10.2, -6.5, -3.9], "r²SCAN+rVV10": [-9.8, -6.1, -3.6], "optB88-vdW": [-11.1, -7.3, -4.6], "RPBE": [-16.9, -12.0, -8.6], "range": [7.1, 5.9, 5.0], "range_without_RPBE": [1.3, 1.2, 1.0]}}}, "in_rev-vdW-DF2": {"apart": {"Mo(N(CH3)2)4*": "Mo to 2 Mo and 2 Si; N to 1 Mo (×2); H to 1 Mo (×2)", "H*": "H to 1 Mo", "Mo(N(CH3)2)3*": "Mo to 2 Mo and 2 Si; N to 1 Mo (×2)", "HN(CH3)2*": "N to 1 Mo"}, "along_the_path": {"before": {"eV_against_the_top_on_the_structures_mesh": -0.59, "parting_Mo1–N15_Å": 2.24, "forming_N15–H38_Å": 2.18, "bonded": "Mo to 2 Mo and 2 Si; N to 1 Mo (×2); H to 1 Mo (×2); H to 1 Mo and 1 Si"}, "top": {"eV_against_the_top_on_the_structures_mesh": 0.0, "parting_Mo1–N15_Å": 2.42, "forming_N15–H38_Å": 1.39, "bonded": "Mo to 2 Mo and 2 Si; N to 1 Mo (×2); H to 1 Mo (×3)"}, "after": {"eV_against_the_top_on_the_structures_mesh": -0.47, "parting_Mo1–N15_Å": 2.51, "forming_N15–H38_Å": 1.05, "bonded": "Mo to 2 Mo and 2 Si; N to 1 Mo; H to 1 Mo (×2)"}}, "at_the_top": {"bonds_to_the_slab_Å": {"Mo1–Si(s)": [2.54, 2.55], "Mo1–Mo(s)": [3.1, 3.12], "N6–Mo(s)": [2.23], "N15–Mo(s)": [2.41], "H27–Mo(s)": [2.06], "H36–Mo(s)": [2.06], "H38–Mo(s)": [1.83]}, "own_bonds_Å": {"Mo1–N6": 2.26, "C2–N6": 1.47, "N6–C7": 1.48, "Mo1–N15": 2.42, "C11–N15": 1.48, "N15–C16": 1.49, "Mo1–N24": 2.03, "C20–N24": 1.47, "N24–C25": 1.45, "Mo1–N33": 2.02, "C29–N33": 1.47, "N33–C34": 1.45}, "bader_charge_e": -0.41, "bader_charges_e": {"Mo1": 1.29, "C2": 0.32, "N6": -1.07, "C7": 0.31, "C11": 0.29, "N15": -0.98, "C16": 0.3, "C20": 0.3, "N24": -1.02, "C25": 0.29, "C29": 0.3, "N33": -1.02, "C34": 0.29}, "work_function_eV": {"clean": 4.45, "with_it": 3.17}, "d_band_centre_of_the_bonded_atoms_when_clean_eV": -0.11, "largest_move_of_a_slab_atom_Å": 0.17, "wavenumbers_cm-1": "1094i 64 76 79 110 120 124 142 147 153 162 173 175 205 215 233 242 261 266 270 276 291 296 300 305 312 323 335 351 354 384 391 421 422 434 446 481 504 522 530 741 871 873 881 906 968 973 986 993 1047 1057 1066 1067 1074 1078 1095 1100 1102 1106 1115 1119 1172 1173 1175 1179 1307 1309 1372 1376 1379 1386 1396 1399 1401 1404 1407 1409 1413 1423 1426 1428 1432 1438 1441 1447 1452 1464 1479 1479 1695 2596 2599 2860 2864 2865 2873 2877 2880 2883 2895 2907 2908 2909 2913 2917 2921 2964 2974 2976 3002 3020 3031 3032 3047", "structure_Å": "Mo1 0.00 0.00 2.16; C2 2.50 1.78 2.95; H3 3.07 2.72 2.86; H4 2.38 1.57 4.03; H5 3.11 0.98 2.51; N6 1.20 1.91 2.29; C7 0.56 3.07 2.94; H8 0.53 2.94 4.04; H9 1.14 3.98 2.73; H10 -0.47 3.22 2.58; C11 -0.61 -3.19 3.02; H12 -1.15 -4.13 2.78; H13 0.42 -3.28 2.64; H14 -0.60 -3.08 4.12; N15 -1.29 -2.03 2.40; C16 -2.55 -1.82 3.15; H17 -3.16 -2.75 3.15; H18 -2.33 -1.56 4.19; H19 -3.15 -1.02 2.68; C20 1.32 -1.19 4.38; H21 0.26 -1.02 4.65; H22 1.94 -0.50 4.97; H23 1.56 -2.22 4.71; N24 1.55 -1.05 2.94; C25 2.87 -1.59 2.66; H26 2.86 -2.70 2.58; H27 3.31 -1.09 1.76; H28 3.59 -1.33 3.46; C29 -1.33 1.12 4.39; H30 -1.53 2.15 4.72; H31 -1.98 0.44 4.98; H32 -0.29 0.90 4.65; N33 -1.58 0.99 2.95; C34 -2.85 1.63 2.66; H35 -2.77 2.73 2.57; H36 -3.33 1.14 1.76; H37 -3.60 1.42 3.45; H38 -1.99 -2.70 1.40; Si(s) 1.19 -0.66 0.01; Si(s) -1.13 0.71 0.00; Mo(s) -1.12 -1.92 0.00; Mo(s) 1.18 1.98 0.06; Mo(s) 3.43 -1.93 -0.11; Mo(s) -3.37 1.99 -0.12"}}, "notes": ["Whatever has over nine atoms other than H is in a wider cell than the rest. Each energy is taken against its own cell's clean slab."], "run_times": ["a search for a fragment's poses with the learned potential PET-MAD (145 atoms): 2,411 s on 16 vCPUs (Intel Xeon).", "a search for a step's saddles with the learned potential PET-MAD (146 atoms): 2,859 s on 16 vCPUs (Intel Xeon).", "rev-vdW-DF2 search for a saddle and its ends in our DFT code, with the learned potential PET-MAD choosing the steps (146 atoms): 1,194 s on 16 vCPUs (AMD EPYC).", "rev-vdW-DF2 relaxation of a slab in our DFT code (108 atoms): 53 s on 16 vCPUs (Intel Xeon).", "rev-vdW-DF2 single point on a slab in our DFT code, with a search for lower electronic states, 3 runs (108 to 146 atoms): 39 to 999 s each on 16 vCPUs (AMD EPYC, Intel Xeon).", "r²SCAN+rVV10 single point on a slab in our DFT code, with a search for lower electronic states, 2 runs (108 to 146 atoms): 302 to 594 s each on 16 vCPUs (AMD EPYC, Intel Xeon).", "optB88-vdW single point on a slab in our DFT code, with a search for lower electronic states, 2 runs (108 to 146 atoms): 57 to 76 s each on 16 vCPUs (AMD EPYC).", "RPBE single point on a slab in our DFT code, with a search for lower electronic states, 2 runs (108 to 146 atoms): 51 to 95 s each on 16 vCPUs (AMD EPYC, Intel Xeon).", "searches for saddles and their ends with a learned potential, and not DFT (146 atoms): 31 s on one shared H100.", "rev-vdW-DF2 force constants of an adsorbate by finite differences in our DFT code, 7 runs (146 atoms): 797 to 1,721 s each on 16 vCPUs (AMD EPYC, Intel Xeon)."]}